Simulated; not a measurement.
{"formula": "SrMg2SbAs", "space_group": "P-3m1", "property": "random alloy", "of": {"alloy": "SrMg2(Sb1-xAsx)2", "x": 0.5}, "method": {"name": "r²SCAN+rVV10 on a special quasirandom cell of 105 atoms, at 0 K and without the entropy of mixing; the gap is HSE06's without spin–orbit coupling, self-consistent on one k-point, plus what a dense mesh adds in the end members, and with degenerate band edges averaged", "program": "The DFT code, and icet 4.0 for the arrangement", "known_error": "In our tests on 150 semiconductors to which it gave 1 to 4 eV, HSE06 missed the measured gap by 0.3 eV on average, and was up to about 1 eV too narrow in ionic ones; in 15 alloys, mostly of tetrahedral semiconductors, its bowing was 0.2 eV off on average."}, "notes": ["A point with no name holds a band edge of an end member, and in the alloy may lie on a valley's slope.", "The distances are means over each shared site's 4 nearest atoms.", "Coordinates of k are in the reciprocal axes of the conventional cell."], "values": {"band_gap_eV": 1.67, "band_gap_with_spin_orbit_eV": 1.51, "gap_type": "indirect", "valence_top_at": "Γ", "conduction_bottom_at": "M", "least_direct_gap_eV": 2.18, "gaps_to_the_conduction_edge_at_other_points_eV": {"near k = (0, 0.42, 0.38)": 1.89}, "bowing_at_this_x_eV": 0.24, "end_members_gaps_in_this_structure_eV": {"SrMg2Sb2": 1.5, "SrMg2As2": 1.95}, "mixing_energy_meV_per_atom": 18.6, "interaction_parameter_eV_per_shared_site": 0.186, "formation_energy_eV_per_atom": -1.028, "density_g_per_cm3": 4.04, "volume_Å3_per_atom": 27.37, "volume_above_vegards_law_percent": 0.2, "mean_nearest_neighbour_distances_Å": {"Mg–Sb": 2.84, "Mg–As": 2.71}}, "structure": {"cell": {"a": 4.554, "c": 7.619}, "sites": [["Sr", "1a", 0, 0, 0], ["Mg", "2d", "1/3", "2/3", 0.372], [{"Sb": 0.5, "As": 0.5}, "2d", "1/3", "2/3", 0.74]], "relaxed_in": "r²SCAN+rVV10", "starting_structure": "one between the relaxed SrMg2Sb2 and SrMg2As2, both begun in the structure of SrMg2Sb2, which is a measured one from the Crystallography Open Database"}, "ground_state": {"method": "r²SCAN+rVV10", "program": "dft", "energy_above_hull_meV_per_atom": 19}, "notes_on_the_results": {"notes": ["The gap with spin–orbit coupling is HSE06's, less the 0.16 eV that the coupling takes from r²SCAN+rVV10's gap in this cell.", "The structure is the supercell's average, in SrMg2Sb2's symmetry, and the atoms lie up to 0.15 Å from its sites. A learned potential took the relaxation's first steps, and DFT finished it.", "The formation energy is relative to fcc Sr (ferromagnetic in r²SCAN+rVV10, unlike the real metal; the moments lower that metal by about 8 meV per Sr atom), hcp Mg, grey As and rhombohedral Sb."]}, "run_times": {"this_property": ["r²SCAN+rVV10 single point, 3 runs (5 atoms): from 4 s (75 k-points) to 10 s (288 k-points) on 4 vCPUs (Intel Xeon), summing to 19 s.", "r²SCAN+rVV10 relaxation (5 atoms, 75 k-points, 4 steps): 11 s on 4 vCPUs (Intel Xeon Platinum 8259CL).", "r²SCAN+rVV10 single point with band energies, 2 runs (5 atoms, 75 k-points): 6 s (bands at 22 k-points) and 10 s (bands at 68 k-points) on 4 vCPUs (Intel Xeon Platinum 8488C).", "r²SCAN+rVV10+SOC single point with band energies, 2 runs (5 atoms, 75 k-points): 3 s (with a search for the band edges over many further k-points) and 9 s (bands at 10 k-points) on 16 vCPUs (AMD EPYC).", "The learned potential PET-MAD, first guess at the structure, which DFT may not use (5 atoms): 13 s on 4 vCPUs (AMD EPYC).", "r²SCAN+rVV10 single point, 4 runs (5 atoms): from 6 s (75 k-points, spin-polarised) to 13 s (168 k-points) on 4 vCPUs (AMD EPYC), summing to 38 s.", "r²SCAN+rVV10 relaxation (5 atoms, 75 k-points, 5 steps): 8 s on 4 vCPUs (AMD EPYC).", "r²SCAN+rVV10 relaxation (105 atoms, 2×2×2 k-mesh, 5 steps): 3.2 min on 16 vCPUs (AMD EPYC).", "r²SCAN+rVV10 single point with band energies, 4 runs (5 atoms): from 5 s (21 k-points, bands at 5 k-points) to 7 s (75 k-points, bands at 25 k-points) on 4 vCPUs (AMD EPYC), summing to 25 s.", "r²SCAN+rVV10 single point with band energies (105 atoms, 1 k-point, bands at 7 k-points): 68 s on 16 vCPUs (AMD EPYC).", "The learned potential PET-MAD, relaxations of the shaken end members, with the choice of their supercell (105 atoms): 57 s on 4 vCPUs (AMD EPYC).", "HSE06 single point with band energies, 4 runs (5 atoms, bands at 5 k-points): from 11 s (75 k-points) to 18 s (21 k-points) on 16 vCPUs (AMD EPYC), summing to 58 s.", "icet and the learned potential PET-MAD, search for a special quasirandom structure, and its relaxation to start DFT from (105 atoms): 46 s on 4 vCPUs (AMD EPYC).", "r²SCAN+rVV10+SOC single point with band energies, 2 runs (5 atoms, 21 k-points, bands at 5 k-points): 8 to 9 s each on 4 vCPUs (AMD EPYC).", "r²SCAN+rVV10+SOC single point with band energies (105 atoms, 1 k-point, bands at 2 k-points): 2.9 min on 16 vCPUs (AMD EPYC).", "HSE06 single point with unfolded bands (105 atoms, 1 k-point, bands at 3 k-points): 65 min on 32 vCPUs (AMD EPYC).", "Together these used 37 vCPU-hours.", "Of these, the runs added for a random alloy's supercell (methods run: r²SCAN+rVV10, a learned potential, HSE06, r²SCAN+rVV10+SOC) used 37 vCPU-hours.", "A calculation may also rest on runs that weren't added for it.", "Its runs, timed or not, include those on its pure end members."]}}